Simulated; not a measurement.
{"formula": "Cs2PbThS4", "space_group": "P2/m", "property": "band gap", "method": {"name": "HSE06, without phonons or spin–orbit coupling, but for the values that name the coupling", "program": "dft", "known_error": "In our tests on 150 semiconductors to which it gave 1 to 4 eV, HSE06 missed the measured gap by 0.3 eV on average, and was up to about 1 eV too narrow in ionic ones."}, "notes": ["The change that spin–orbit coupling makes to the gap is from HSE06 made self-consistent with it.", "Coordinates of k are in the reciprocal axes of the conventional cell."], "values": {"band_gap_eV": 2.41, "gap_type": "indirect", "valence_top_at": "zone-boundary point k = (0.5, 0, 0)", "conduction_bottom_at": "Γ", "least_direct_gap_eV": 2.76, "least_direct_gap_at": "zone-boundary point k = (0.5, 0, −0.5)", "band_gap_with_spin_orbit_eV": 2.38, "least_direct_gap_with_spin_orbit_eV": 2.74}, "structure": {"cell": {"a": 7.428, "b": 4.267, "c": 8.355, "beta": 106.88}, "sites": [["Cs", "1a", 0, 0, 0], ["Cs", "1e", 0.5, 0.5, 0], ["Pb", "1f", 0, 0.5, 0.5], ["Th", "1g", 0.5, 0, 0.5], ["S", "2m", 0.253, 0, 0.6912], ["S", "2n", 0.287, 0.5, 0.312]], "relaxed_in": "r²SCAN+rVV10", "starting_structure": "a calculated one from the Alexandria database"}, "ground_state": {"method": "r²SCAN+rVV10", "program": "dft", "energy_above_hull_meV_per_atom": 0, "band_gap_eV": 1.99, "band_gap_with_spin_orbit_eV": 1.96, "magnetic_order": "none"}, "run_times": {"this_property": ["HSE06 single point with band energies, 2 runs (8 atoms): 12 s (18 k-points, bands at 2 k-points) and 18 s (48 k-points, bands at 5 k-points) on 16 vCPUs (Intel Xeon).", "HSE06+SOC single point with band energies (8 atoms, 18 k-points, bands at 2 k-points): 62 s on 16 vCPUs (Intel Xeon).", "Together these used 25 vCPU-minutes."]}}